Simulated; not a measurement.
{"formula": "LaAlO3", "space_group": "R-3c", "property": "a dopant's or impurity's charge states, levels and formation energy", "of": {"defect": "As on La's site"}, "series": ["Guests on La's site in LaAlO3 (R-3c)", "As on La's site in different crystals"], "results": {"r²SCAN": {"method": {"name": "r²SCAN supercell at one k-point, searched from several starting structures in PBEsol, corrected for its size, and set against HSE06's band edges, with the energies of the states that are stable or nearly so from a larger supercell of 200 atoms", "program": "VASP 6.6.1 for the supercells and the alignment of the band edges, and our DFT code for the host's permittivities, gap in HSE06 and competing phases, with our own scripts for the search, the relaxations and the size correction", "known_error": "As it's run here, against 16 measured levels of s and p elements on a site (12 in Si or Ge), this method was 0.09 eV off on average, or 7% of the gap (34% at worst), where guessing mid-gap is 31% off. That passed our mark. It gave no value for 2 more. The tests of the method as it's run here weren't blind: the calculation, and our rules for which values count, were refined after results on those cases had been seen, though nothing was fitted to them. Formation energies were checked only for 8 interstitial 3d metals in Si, and were 0.43 eV (16%) from measured ones on average, and mostly too low.", "formation_energies": "They are VASP's, all lowered by 0.10 eV, which is our DFT code's difference from it on single points at a charge of 0, each with its own elements. That is because VASP's PAW files here are lighter."}, "values": {"host_band_gap_in_HSE06_eV": 5.32, "stable_charges": [2, 0, -1, -2], "further_charges_may_be_stable": true, "transition_levels": [{"charges": "+2/0", "above_valence_band_eV": 0.83, "below_conduction_band_eV": 4.48}, {"charges": "0/-1", "above_valence_band_eV": 3.97, "below_conduction_band_eV": 1.35}, {"charges": "-1/-2", "above_valence_band_eV": 4.55, "below_conduction_band_eV": 0.77}], "formation_energy_with_fermi_level_at_valence_band_top_eV": {"+2": 0.34, "+1": 1.25, "0": 2.01, "-1": 5.98, "-2": 10.53}, "formation_energy_with_fermi_level_in_mid_gap_eV": 2.01, "growth_for_these_energies": {"favours_the_defect": "most", "chemical_potentials_from_elements_at_0_K_eV": {"As": 0.0, "La": -6.29}, "in_equilibrium_with": ["solid LaAsO₃ from the Materials Project", "solid Al₂O₃ from the Materials Project"]}, "unpaired_electrons": {"+2": 0, "0": 0, "-1": 1, "-2": 0}, "capture_of_a_carrier": {"charge_before": -1, "captures": "hole", "zero_phonon_line_eV": 3.97, "relaxation_energy_eV": 1.54, "mean_phonon_energy_meV": 44, "huang_rhys_factor": 34.8, "classical_barrier_to_nonradiative_capture_eV": 0.96, "emission_peak_if_radiative_eV": 2.43, "emission_width_at_300_K_eV": 0.74}}, "bader_charges": {"method": "Bader's partition of r²SCAN's density in our DFT code, on VASP's structures and spins, in units of e. They are usually much smaller than formal charges.", "by_the_cell's_charge": {"+2": {"guest": 2.63, "atom_that_it_replaces": 2.15, "nearest_neighbours": [{"element": "O", "count": 5, "mean_charge": -1.39, "in_the_perfect_crystal": -1.58}]}, "0": {"guest": 1.77, "atom_that_it_replaces": 2.15, "nearest_neighbours": [{"element": "O", "count": 3, "mean_charge": -1.47, "in_the_perfect_crystal": -1.58}]}, "−1": {"guest": 1.19, "atom_that_it_replaces": 2.15, "nearest_neighbours": [{"element": "O", "count": 2, "mean_charge": -1.47, "in_the_perfect_crystal": -1.58}]}, "−2": {"guest": 0.69, "atom_that_it_replaces": 2.15, "nearest_neighbours": [{"element": "O", "count": 2, "mean_charge": -1.5, "in_the_perfect_crystal": -1.58}]}}}, "second_code": {"method": "Our DFT code repeated the stable states in r²SCAN as single points on VASP's structures and spins, with its own PAW files and its own energies of the elements. It then searched each for a lower electronic state, with the spin free and the atoms held. The structures, the band edges, any change in a larger supercell and any hydrogen-like estimate are taken from the first calculation, so those aren't checked.", "levels_above_valence_band": {"(+2/0)": {"VASP_eV": 0.83, "dft_eV": 0.88, "difference_as_percent_of_the_gap": 0.8}, "(0/−1)": {"VASP_eV": 3.97, "dft_eV": 3.99, "difference_as_percent_of_the_gap": 0.5}, "(−1/−2)": {"VASP_eV": 4.55, "dft_eV": 4.54, "difference_as_percent_of_the_gap": -0.2}}, "formation_energy_from_the_elements_in_mid_gap": {"VASP_eV": 8.4, "dft_eV": 8.3, "difference_as_percent": -1.2}, "search_by_charge": {"+2": "It found no state more than 0.05 eV lower.", "0": "It found no state more than 0.05 eV lower.", "−1": "It found no state more than 0.05 eV lower.", "−2": "It found no state more than 0.05 eV lower."}}, "g0w0": {"method": "Our DFT code ran G₀W₀ from r²SCAN, without spin–orbit coupling, on the host's own cell, with a k-mesh of 3×3×3, and on the defect's closed shells, with the supercell's 80 sites and one k-point. A closed shell's quasiparticle gives the level with the atoms held, and our own code corrects that for the cell's size, taking its charge as a point. VASP's energy of the relaxation that follows is added where an electron leaves, and subtracted where one arrives. A level that takes several electrons at once is the mean of its steps. These levels weren't converged in the cell's size or checked against measurements, and a d or f level can depend strongly on the functional from which G₀W₀ starts.", "host's_gap_eV": 5.89, "levels": {"(+2/0)": {"r²SCAN's_level_as_percent_of_HSE06's_gap": 16, "no_value_in_G₀W₀": "Some of the charge went to a band."}, "(0/−1)": {"r²SCAN's_level_as_percent_of_HSE06's_gap": 75, "G₀W₀'s_level_above_its_valence_band_eV": 4.44, "as_percent_of_its_gap": 75, "steps": [{"from_charge": 0, "to_charge": -1, "G₀W₀'s_level_with_the_atoms_held_eV": 6.18, "r²SCAN's_relaxation_energy_eV": 1.75, "change_in_a_larger_supercell_eV": 0.01}]}, "(−1/−2)": {"r²SCAN's_level_as_percent_of_HSE06's_gap": 86, "G₀W₀'s_level_above_its_valence_band_eV": 4.84, "as_percent_of_its_gap": 82, "steps": [{"from_charge": -2, "to_charge": -1, "G₀W₀'s_level_with_the_atoms_held_eV": 3.78, "r²SCAN's_relaxation_energy_eV": 1.23, "change_in_a_larger_supercell_eV": -0.18}]}}}}, "HSE06": {"method": {"name": "HSE06 supercell at one k-point, with the atoms relaxed from where r²SCAN left them after a search in PBEsol, and corrected for its size, with r²SCAN's changes of energy in a larger supercell of 200 atoms", "program": "Our DFT code, after the semilocal runs in VASP 6.6.1, with our own scripts for the search, the relaxations and the size correction", "known_error": "As it's run here, against 18 measured levels of s and p elements on a site (13 in Si or Ge), this method was 0.08 eV off on average, or 9% of the gap (36% at worst), and mostly too high, where guessing mid-gap is 32% off. That passed our mark. The tests of the method as it's run here weren't blind: the calculation, and our rules for which values count, were refined after results on those cases had been seen, though nothing was fitted to them."}, "values": {"host_band_gap_eV": 5.48, "stable_charges": [2, 0, -1, -2], "transition_levels": [{"charges": "+2/0", "above_valence_band_eV": 0.97, "below_conduction_band_eV": 4.5}, {"charges": "0/-1", "above_valence_band_eV": 4.07, "below_conduction_band_eV": 1.41}, {"charges": "-1/-2", "above_valence_band_eV": 4.56, "below_conduction_band_eV": 0.92}], "capture_of_a_carrier": {"charge_before": -1, "captures": "hole", "zero_phonon_line_eV": 4.07, "relaxation_energy_eV": 1.68, "mean_phonon_energy_meV": 46, "huang_rhys_factor": 36.7, "classical_barrier_to_nonradiative_capture_eV": 0.85, "emission_peak_if_radiative_eV": 2.39, "emission_width_at_300_K_eV": 0.78}}}, "DD-RSH-CAM": {"method": {"name": "DD-RSH-CAM supercell at one k-point, with the atoms relaxed from where r²SCAN left them after a search in PBEsol, and corrected for its size, with r²SCAN's changes of energy in a larger supercell of 200 atoms", "program": "Our DFT code, after the semilocal runs in VASP 6.6.1, with our own scripts for the search, the relaxations and the size correction", "known_error": "As it's run here, against 16 measured levels of s and p elements on a site (13 in Si or Ge), this method was 0.10 eV off on average, or 10% of the gap (42% at worst), and mostly too high, where guessing mid-gap is 31% off. That passed our mark. It gave no value for 2 more. The tests of the method as it's run here weren't blind: the calculation, and our rules for which values count, were refined after results on those cases had been seen, though nothing was fitted to them."}, "values": {"host_band_gap_eV": 6.42, "stable_charges": [2, 0, -1, -2], "transition_levels": [{"charges": "+2/0", "above_valence_band_eV": 1.79, "below_conduction_band_eV": 4.62}, {"charges": "0/-1", "above_valence_band_eV": 4.92, "below_conduction_band_eV": 1.5}, {"charges": "-1/-2", "above_valence_band_eV": 5.3, "below_conduction_band_eV": 1.12}]}}}, "agreement": "The functionals r²SCAN, HSE06 and DD-RSH-CAM agree that this defect can turn positive (a donor level) or negative (an acceptor level), and that it is stable at a charge of +2, 0, −1 and −2. A level counts here however deep it is, and needn't dope the crystal. Further charges may be stable in r²SCAN. Of the levels that can be compared, (+2/0) differs most: r²SCAN, HSE06 and DD-RSH-CAM put it 16%, 18% and 28% of the way up their gaps, and differ by 12% of the gap. These results aren't independent: the hybrids start from r²SCAN's structures and spins, or from each other's, and try no other charge, and r²SCAN takes HSE06's band edges.", "formation_energy_from_the_elements_in_mid_gap": {"about": "The guest comes from its element at 0 K, and any atom that it replaces returns to its own, so no compound limits their chemical potentials. The Fermi level is in the middle of HSE06's gap, and each method has its own lowest charge there. The elements have r²SCAN's structures and magnetic orders in each method, but for weak moments and moves worth under 0.05 eV, and any change that r²SCAN found in a larger supercell is added in each. Unless it's noted otherwise, the r²SCAN and rev-vdW-DF2 values are VASP's, shifted by our DFT code's difference from it on single points in r²SCAN. The HSE06 value comes from the same code and supercells as its levels, with no dispersion forces. The rev-vdW-DF2 value comes from single points in VASP on r²SCAN's structures and spins, at each charge within 0.5 eV of the lowest in r²SCAN. HSE06's and rev-vdW-DF2's formation energies haven't been checked against measurements. HSE06's value rests on elemental La, and a hybrid is poorly suited to a metal with partly filled d bands.", "r²SCAN": {"program": "VASP, shifted towards our DFT code", "charge": 0, "energy_eV": 8.3}, "HSE06": {"program": "our DFT code", "charge": 0, "energy_eV": 8.03, "by_charge_with_fermi_level_at_valence_band_top_eV": {"+2": 6.08, "0": 8.03, "−1": 12.1, "−2": 16.66}}, "rev-vdW-DF2": {"program": "VASP, shifted towards our DFT code", "charge": 0, "energy_eV": 7.77}, "agreement": {"on_the_sign": "they agree", "spread_eV": 0.53, "spread_as_percent_of_the_mean_size": 7}}, "explaining_quantities": {"about": "These are for the first supercell, and the charges that came out stable, except those whose energy is only an estimate. Each functional relaxes from the last one's structure, and stops once it's predicted to gain under 8 meV more (16 in r²SCAN, after its first step), so distances may be a few hundredths of an Å off its own minimum, or still the last one's. One k-point can split bonds that should be equal, by as much as 6% for a soft centre in a narrow gap, and so a splitting of that size doesn't show a real distortion. A guest's move off its site may be false too. Orbitals are Kohn–Sham ones at the supercell's one k-point, which misses the band edges, and count from that functional's own valence-band top with no correction for the cell's charge, so they aren't transition levels. The nearest atoms needn't all be bonded.", "host_band_edges_on_r²SCAN's_structure_with_the_mean_potentials_aligned": {"r²SCAN": {"valence_band_top_eV": 0.0, "conduction_band_bottom_eV": 4.39}, "HSE06": {"valence_band_top_eV": -0.78, "conduction_band_bottom_eV": 4.54}}, "host_static_permittivity_in_r²SCAN_principal_values": [26.1, 26.1, 29.2], "r²SCAN": {"moments_and_shares": "within VASP's atomic spheres", "nearest_atoms_of_the_replaced_atom_Å": {"O": [2.52, 2.52, 2.52, 2.68, 2.68, 2.68, 2.68, 2.68, 2.68, 2.84, 2.85, 2.85]}, "by_charge": {"+2": {"nearest_atoms_Å": {"O": [1.79, 1.82, 1.83, 1.84, 1.84, 3.24, 3.24], "Al": [2.64, 2.64, 3.48], "La": [3.3, 3.3]}, "guest_off_its_site_Å": 1.13, "largest_move_of_a_host_atom_Å": 0.51, "the_cell's_moment_μB": 0, "highest_filled_orbital": {"eV": -0.12, "percent_on_the_guest": 0}, "lowest_empty_orbital": {"eV": 1.16, "percent_on_the_guest": 36}}, "0": {"nearest_atoms_Å": {"O": [1.88, 1.89, 1.89, 2.7, 2.7, 2.87, 2.94, 3.07, 3.11], "Al": [2.84, 2.84, 3.2]}, "guest_off_its_site_Å": 0.72, "largest_move_of_a_host_atom_Å": 0.4, "the_cell's_moment_μB": 0, "highest_filled_orbital": {"eV": -0.06, "percent_on_the_guest": 1}, "lowest_empty_orbital": {"eV": 4.41, "percent_on_the_guest": 44}}, "-1": {"nearest_atoms_Å": {"O": [1.91, 1.93, 2.73, 2.73, 2.84, 2.88, 2.89, 2.9, 3.05, 3.05, 3.07], "Al": [3.07]}, "guest_off_its_site_Å": 0.41, "largest_move_of_a_host_atom_Å": 0.48, "the_cell's_moment_μB": 1, "moment_on_the_guest_μB": 0.46, "highest_filled_orbital": {"eV": 2.43, "percent_on_the_guest": 61}, "lowest_empty_orbital": {"eV": 4.19, "percent_on_the_guest": 60}}, "-2": {"nearest_atoms_Å": {"O": [1.97, 1.99, 2.76, 2.78, 2.79, 2.84, 2.89, 2.95], "Al": [2.81, 2.99, 3.04], "La": [3.04]}, "guest_off_its_site_Å": 0.68, "largest_move_of_a_host_atom_Å": 0.38, "the_cell's_moment_μB": 0, "highest_filled_orbital": {"eV": 3.2, "percent_on_the_guest": 53}, "lowest_empty_orbital": {"eV": 4.8, "percent_on_the_guest": 6}}}}, "HSE06": {"moments_and_shares": "Hirshfeld's and Voronoi's, in our DFT code", "nearest_atoms_of_the_replaced_atom_Å": {"O": [2.49, 2.49, 2.5, 2.68, 2.68, 2.69, 2.69, 2.69, 2.69, 2.86, 2.88, 2.88]}, "by_charge": {"+2": {"nearest_atoms_Å": {"O": [1.77, 1.8, 1.8, 1.8, 1.81, 3.28, 3.28], "Al": [2.62, 2.62, 3.5], "La": [3.28, 3.28]}, "guest_off_its_site_Å": 1.19, "largest_move_of_a_host_atom_Å": 0.52, "the_cell's_moment_μB": 0, "highest_filled_orbital": {"eV": -0.11, "percent_on_the_guest": 0}, "lowest_empty_orbital": {"eV": 2.9, "percent_on_the_guest": 40}}, "0": {"nearest_atoms_Å": {"O": [1.85, 1.85, 1.86, 2.7, 2.72, 2.89, 2.94, 3.09, 3.11], "Al": [2.82, 2.83, 3.2]}, "guest_off_its_site_Å": 0.74, "largest_move_of_a_host_atom_Å": 0.41, "the_cell's_moment_μB": 0, "highest_filled_orbital": {"eV": -0.02, "percent_on_the_guest": 6}, "lowest_empty_orbital": {"eV": 5.78, "percent_on_the_guest": 22}}, "-1": {"nearest_atoms_Å": {"O": [1.88, 1.89, 2.72, 2.73, 2.86, 2.89, 2.9, 2.9, 3.06], "Al": [3.06, 3.06, 3.07]}, "guest_off_its_site_Å": 0.44, "largest_move_of_a_host_atom_Å": 0.48, "the_cell's_moment_μB": 1, "moment_on_the_guest_μB": 0.63, "highest_filled_orbital": {"eV": 2.77, "percent_on_the_guest": 59}, "lowest_empty_orbital": {"eV": 5.32, "percent_on_the_guest": 55}}, "-2": {"nearest_atoms_Å": {"O": [1.97, 1.97, 2.77, 2.79, 2.82, 2.85, 2.9, 2.95], "Al": [2.81, 3.0, 3.03], "La": [3.02]}, "guest_off_its_site_Å": 0.69, "largest_move_of_a_host_atom_Å": 0.39, "the_cell's_moment_μB": 0, "highest_filled_orbital": {"eV": 3.57, "percent_on_the_guest": 53}, "lowest_empty_orbital": {"eV": 5.96, "percent_on_the_guest": 5}}}}, "DD-RSH-CAM": {"moments_and_shares": "Hirshfeld's and Voronoi's, in our DFT code", "nearest_atoms_of_the_replaced_atom_Å": {"O": [2.5, 2.51, 2.51, 2.68, 2.68, 2.68, 2.69, 2.69, 2.69, 2.86, 2.86, 2.87]}, "by_charge": {"+2": {"nearest_atoms_Å": {"O": [1.76, 1.78, 1.79, 1.79, 1.79, 3.29, 3.29], "Al": [2.62, 2.62, 3.5], "La": [3.27, 3.27]}, "guest_off_its_site_Å": 1.2, "largest_move_of_a_host_atom_Å": 0.54, "the_cell's_moment_μB": 0, "highest_filled_orbital": {"eV": -0.12, "percent_on_the_guest": 0}, "lowest_empty_orbital": {"eV": 4.24, "percent_on_the_guest": 41}}, "0": {"nearest_atoms_Å": {"O": [1.83, 1.83, 1.84, 2.71, 2.72, 2.88, 2.98, 3.1, 3.13], "Al": [2.82, 2.82, 3.2]}, "guest_off_its_site_Å": 0.77, "largest_move_of_a_host_atom_Å": 0.42, "the_cell's_moment_μB": 0, "highest_filled_orbital": {"eV": 0.05, "percent_on_the_guest": 19}, "lowest_empty_orbital": {"eV": 6.89, "percent_on_the_guest": 8}}, "-1": {"nearest_atoms_Å": {"O": [1.87, 1.88, 2.72, 2.73, 2.86, 2.9, 2.9, 2.9], "Al": [3.06, 3.06, 3.07, 3.07]}, "guest_off_its_site_Å": 0.45, "largest_move_of_a_host_atom_Å": 0.49, "the_cell's_moment_μB": 1, "moment_on_the_guest_μB": 0.64, "highest_filled_orbital": {"eV": 3.08, "percent_on_the_guest": 60}, "lowest_empty_orbital": {"eV": 6.47, "percent_on_the_guest": 54}}, "-2": {"nearest_atoms_Å": {"O": [1.94, 1.94, 2.78, 2.79, 2.83, 2.85, 2.91, 3.01], "Al": [2.79, 3.0, 3.03], "La": [3.0]}, "guest_off_its_site_Å": 0.72, "largest_move_of_a_host_atom_Å": 0.39, "the_cell's_moment_μB": 0, "highest_filled_orbital": {"eV": 3.92, "percent_on_the_guest": 54}, "lowest_empty_orbital": {"eV": 7.01, "percent_on_the_guest": 4}}}}}, "structure": {"host": {"relaxed_in": "r²SCAN", "relaxed_by": "our DFT code", "cell": {"a": 5.369, "c": 13.111}, "sites": [["La", "6a", 0, 0, 0.25], ["Al", "6b", 0, 0, 0], ["O", "18e", 0.47, 0, 0.25]], "starting_structure": "a measured one from the Crystallography Open Database"}, "defect_in_r²SCAN": {"supercell_vectors_Å": [[-5.369, 3.1, 8.74], [-5.369, -3.1, -8.74], [0.0, -6.199, 8.74]], "the_16_nearest_atoms_from_the_guest_by_charge_Å": {"+2": [["O", -1.79, 0.0, 0.0], ["O", -0.08, -0.42, -1.77], ["O", -0.08, 0.42, 1.77], ["O", -0.11, -1.82, 0.21], ["O", -0.12, 1.83, -0.2], ["Al", -1.71, 1.64, 1.16], ["Al", -1.71, -1.64, -1.16], ["O", 1.44, 1.68, -2.36], ["O", 1.44, -1.68, 2.36], ["La", -1.65, 1.64, -2.33], ["La", -1.66, -1.65, 2.33], ["Al", 1.22, 0.07, -3.25], ["Al", 1.22, -0.07, 3.25], ["Al", 1.22, 3.05, -1.14], ["Al", 1.22, -3.05, 1.14], ["O", 2.53, -2.45, -0.05]], "0": [["O", -1.03, -0.89, -1.3], ["O", 0.49, 1.06, -1.49], ["O", -1.05, 1.52, 0.39], ["O", 1.58, 2.09, 0.63], ["O", 1.6, -1.28, -1.76], ["Al", 0.26, -0.43, -2.79], ["Al", 0.26, 2.78, -0.53], ["O", -2.73, -0.51, 0.71], ["O", 2.86, -0.38, 0.53], ["O", -1.2, 0.32, 2.8], ["O", -1.23, -2.79, 0.64], ["Al", -2.49, 1.09, 1.68], ["Al", -2.5, -1.97, -0.47], ["O", 1.56, -2.86, 0.47], ["O", 1.58, 0.49, 2.86], ["La", -2.59, 1.19, -1.69]], "-1": [["O", -0.88, -0.66, -1.56], ["O", -0.91, 1.7, 0.08], ["O", -2.67, -0.31, 0.42], ["O", 0.55, 1.54, -2.18], ["O", -1.14, 0.6, 2.54], ["O", 1.74, 2.28, 0.2], ["O", 1.77, -0.93, -2.09], ["O", -1.18, -2.63, 0.31], ["O", 0.39, -1.75, 2.46], ["O", 3.03, -0.22, 0.3], ["O", 1.6, -2.61, 0.11], ["Al", -2.41, 1.33, 1.36], ["Al", 0.35, -0.13, -3.05], ["Al", 0.36, 2.92, -0.89], ["Al", -2.42, -1.74, -0.8], ["O", 1.64, 0.74, 2.51]], "-2": [["O", -1.05, 0.16, 1.66], ["O", -1.06, 1.62, -0.48], ["O", 1.79, 0.38, 2.07], ["O", 0.46, -2.04, 1.83], ["O", 1.78, 2.12, -0.38], ["Al", -2.51, 1.06, 0.71], ["O", -2.77, -0.5, -0.37], ["O", 0.47, 1.12, -2.63], ["O", 2.89, -0.49, -0.36], ["Al", 0.31, -0.52, 2.93], ["La", 0.34, 2.49, 1.72], ["Al", 0.31, 2.62, -1.5], ["O", -1.15, -1.2, -2.6], ["O", -1.18, -2.86, -0.31], ["Al", 2.97, 1.05, 0.7], ["O", 1.63, -2.99, -0.47]]}}}, "notes": {"on all the methods": ["Charges from +2 to −2 were calculated, in a supercell of 80 atoms whose images lie 10.7 Å apart. There, at one mean-value k-point, away from Γ, VASP relaxed 91 defect structures with PBEsol, and then, with r²SCAN, the best at each charge that the defect held. A relaxation stops, often at its first step in the second functional, once it is predicted to gain under 4 meV more in the first or 8 meV in the second (16 after its first step), and that gain is counted. One that runs out of steps may have up to 50 meV left. The size correction (after Kumagai and Oba) uses a static permittivity of 26 to 29 by axis. Of the structures in PBEsol, 52 began from random distortions, at charges of +2, +1, 0, −1 and −2, and 18 of these came to no usable end. Where PBEsol left other forms near the best there, the lowest few were relaxed in r²SCAN too. Last, eleven in PBEsol began from the best structure of a nearby charge. That stage, with its finds carried to nearby charges, lowered the first supercell's own state by 0.30 eV at +2 and 0.24 eV at +1. Since the first supercell's size can decide between close structures, two more of them, at a charge of 0, were relaxed in r²SCAN in a larger one too. No clearly lower state came of that.", "Much of the conduction-band bottom lies on La, whose 4f levels r²SCAN misplaces, so the defect's levels are less sure than usual.", "Only the nearest neighbours are listed, so longer bonds may be left out.", "Every value leaves out spin–orbit coupling, which in r²SCAN hardly changes the host's gap.", "The host was relaxed with its symmetry kept. On a coarser k-mesh that both codes took, VASP's gap with the supercell's PAW files differs from our DFT code's in HSE06 by +0.005 eV (+0.1%), and in DD-RSH-CAM by +0.012 eV (+0.2%).", "DD-RSH-CAM's share of exact exchange comes from the electronic permittivity in r²SCAN, and wasn't made self-consistent. Fitted to the screening in the random-phase approximation on r²SCAN's bands, its inverse range is 1.53 Å⁻¹.", "The search can still miss a lower structure. In 91 settled defects of a random sample, twelve further random starting structures at each charge that they held lowered the least energy at some Fermi level by over 0.1 eV in 11, in r²SCAN's first supercell. The median of those falls was 0.4 eV (17% of the gap), and the largest 1.9 eV. Counting unstable charges too, 27 of 424 states fell by over 0.1 eV. This record's values include no such further random structures.", "At a charge of +2 and +1, the stage with random starts replaced the search's earlier state, for a gain of under 0.5 eV. That earlier state didn't go on to any larger supercell or hybrid, where it could be the lower. ", "To scale any error here, 0.1 eV is 1.9% of this crystal's gap in HSE06. The tests and other runs of ours that the methods' notes cite mostly used earlier builds of the programs."], "on r²SCAN": ["Aligned by the mean electrostatic potential, HSE06's valence-band top lies 0.78 eV below r²SCAN's, and its conduction-band bottom 0.14 eV above r²SCAN's, whose gap is 4.39 eV with the supercell's settings. Unless it is said below, a deep level stays put while those edges move, so its depth changes by that edge's shift.", "With r²SCAN, VASP also relaxed the states that are stable or nearly so in a larger supercell, of 200 atoms whose images lie 14.2 Å apart, and corrected them likewise. That changed their energies by +0.12 eV at +2, +0.11 eV at +1, +0.13 eV at 0, +0.14 eV at −1 and −0.04 eV at −2. The results include those changes, while the structures and the relaxation that follows a capture are the first cell's. Any other charge takes the change of the nearest one that was repeated. Counting from the valence-band top, the first cell alone gave (+2/0) at 0.83 eV; (0/−1) at 3.96 eV; (−1/−2) at 4.73 eV. A still larger cell might move (−1/−2) and the formation energy by up to as much again, either way.", "The level (+2/0) takes more than one electron at once, but there the charge +1 lies 0.07 eV higher, so near that a negative U isn't shown.", "At a charge of +2, it has 5 O at 1.79 to 1.84 Å, where La had 12 O at 2.52 to 2.85 Å (of which 7 O are now 3.24 to 3.89 Å away), and lies 1.1 Å off the site. At a charge of 0, it has 6 O at 1.88 to 2.87 Å, where La had 12 O at 2.52 to 2.85 Å (of which 6 O are now 2.94 to 3.47 Å away), and lies 0.7 Å off the site. At a charge of −1, with one unpaired electron and 70% of the atoms' spin on one As, it has 6 O at 1.91 to 2.88 Å, where La had 12 O at 2.52 to 2.85 Å (of which 6 O are now 2.89 to 3.08 Å away), and lies 0.4 Å off the site. At a charge of −2, it has 6 O at 1.97 to 2.84 Å, where La had 12 O at 2.52 to 2.85 Å (of which 6 O are now 2.89 to 3.45 Å away), and lies 0.7 Å off the site.", "At a charge of −1 the defect can capture a hole from the valence-band top, which frees 3.97 eV. The atoms then move, by 4.9 amu^½ Å in mass-weighted distance, and give 1.54 eV to phonons, so the emission peaks at 2.43 eV. Of that relaxation, 0.41 eV is the correction for the cell's size, mostly for the ions' polarisation beyond it. The motion and its forces are only those within the cell. By the forces that set off that motion, the phonons' mean energy is 44 meV, and so the Huang–Rhys factor is 35. That makes the band 0.61 eV wide at half its height in the cold, and 0.74 eV at 300 K. The two states' parabolas cross 0.96 eV up, which is the classical barrier to capture without light. Any error in HSE06's gap passes into these energies. Stiff modes rule the phonons' mean energy, so the Huang–Rhys factor is a lower bound. The hole is taken from its band's edge, though by this method it first traps itself in this crystal, by 0.36 eV, which would lower the zero-phonon line by as much. In our tests of an earlier version of this method in GaN, emission peaks were 0.15 to 0.9 eV too low, or 4 to 26% of its gap.", "O₂ is taken as no richer than at 1000 K and 1 bar, and all else is at 0 K. With the Fermi level less than 0.05 eV below the conduction-band bottom its energy is below zero, so it would form until it had pushed the Fermi level back.", "HSE06 often makes so wide a gap too narrow, by a few tenths of an eV or, in the widest, by over 2 eV, so levels may lie further from one edge or both than is given, and one just inside the true gap may be missed. The edges' error also passes into the formation energies of charged states, and of those with a shallow or localised carrier.", "The chemical potentials rest on energies at 0 K in r²SCAN, by our DFT code, of the elements, the host and any competing phases, each relaxed within its symmetry and searched for lower magnetic states in small cells. Those phases were picked from lists of known and predicted crystals by earlier calculations and learned potentials' estimates, so one may have been missed. Unmeasured cells that seem to be only the host with a little of the guest weren't counted.", "The formation energy depends only on the difference between the two chemical potentials, and other pairs may give the same."], "on HSE06": ["Our DFT code then relaxed the perfect cell and five of the defect's structures in HSE06, on the same lattice. The perfect cell's atoms moved by up to 0.03 Å, which gained 0.03 eV, and the defect's structures were given the same moves beforehand. The valence-band top and the gap of 5.48 eV are HSE06's by our DFT code for the crystal's own cell, whose atoms were relaxed likewise, but on a k-mesh and with its symmetry kept. That widened the gap by 0.16 eV.", "At each structure's end our DFT code searched for a lower electronic state, with the net spin free. The atoms were held in that search, so it can miss a state that is lower only once they have moved. For the states that count it found none more than 0.03 eV lower.", "With r²SCAN, VASP also relaxed the states that are stable or nearly so in a larger supercell, of 200 atoms whose images lie 14.2 Å apart, and corrected them likewise. That changed their energies by +0.12 eV at +2, +0.11 eV at +1, +0.13 eV at 0, +0.14 eV at −1 and −0.04 eV at −2. HSE06 wasn't run in that cell, and its energies at those charges are given the same changes. A still larger cell might move a level by up to as much again, either way. Any other charge takes the change of the nearest one that was repeated.", "As the Fermi level rises through the gap, the defect's charge goes from +2 to 0, then −1, then −2. (+2/0) lies 0.97 eV above the valence-band top and 4.50 eV below the conduction-band bottom. It takes more than one electron at once (negative U), and there the charge +1 lies 0.19 eV higher. (0/−1) lies 4.07 eV above the valence-band top and 1.41 eV below the conduction-band bottom. (−1/−2) lies 4.56 eV above the valence-band top and 0.92 eV below the conduction-band bottom.", "Counting from the valence-band top, the study from r²SCAN's energies, in HSE06's gap of 5.32 eV on r²SCAN's structure, has (+2/0) at 0.83 eV; (0/−1) at 3.97 eV; (−1/−2) at 4.55 eV.", "At a charge of +2, it has 5 O at 1.77 to 1.81 Å, where La had 12 O at 2.49 to 2.87 Å (of which 7 O are now 3.28 to 3.93 Å away), and lies 1.2 Å off the site. At a charge of 0, it has 6 O at 1.85 to 2.89 Å, where La had 12 O at 2.49 to 2.87 Å (of which 6 O are now 2.94 to 3.51 Å away), and lies 0.7 Å off the site. At a charge of −1, with one unpaired electron and 63% of the atoms' spin on one As, it has 6 O at 1.88 to 2.90 Å, where La had 12 O at 2.49 to 2.87 Å (of which 6 O are now 2.89 to 3.11 Å away), and lies 0.4 Å off the site. At a charge of −2, it has 6 O at 1.97 to 2.85 Å, where La had 12 O at 2.49 to 2.87 Å (of which 6 O are now 2.90 to 3.46 Å away), and lies 0.7 Å off the site.", "The defect's own relaxation in HSE06 gained 0.06 eV at +2, 0.04 eV at +1, 0.03 eV at 0, 0.02 eV at −1 and 0.03 eV at −2.", "At a charge of −1 the defect can capture a hole from the valence-band top, which frees 4.07 eV. The atoms then move, by 5.1 amu^½ Å in mass-weighted distance, and give 1.68 eV to phonons, so the emission peaks at 2.39 eV. Of that relaxation, 0.42 eV is the correction for the cell's size, mostly for the ions' polarisation beyond it. The motion and its forces are only those within the cell. By the forces that set off that motion, the phonons' mean energy is 46 meV, and so the Huang–Rhys factor is 37. That makes the band 0.65 eV wide at half its height in the cold, and 0.78 eV at 300 K. The two states' parabolas cross 0.85 eV up, which is the classical barrier to capture without light. Any error in HSE06's gap passes into these energies. Stiff modes rule the phonons' mean energy, so the Huang–Rhys factor is a lower bound. This hybrid's light, as it's calculated here, wasn't checked against measurement.", "HSE06 often makes so wide a gap too narrow, by a few tenths of an eV or, in the widest, by over 2 eV, so levels may lie further from one edge or both than is given, and one just inside the true gap may be missed."], "on DD-RSH-CAM": ["Our DFT code then relaxed the perfect cell and five of the defect's structures in DD-RSH-CAM, on the same lattice. The perfect cell's atoms moved by up to 0.02 Å, which gained 0.02 eV, and the defect's structures were given the same moves beforehand. The valence-band top and the gap of 6.42 eV are DD-RSH-CAM's by our DFT code for the crystal's own cell, whose atoms were relaxed likewise, but on a k-mesh and with its symmetry kept. That widened the gap by 0.10 eV. DD-RSH-CAM's share of exact exchange falls from 100% at short range to 23% at long range, which is the inverse of the crystal's electronic permittivity, and is half way between at 0.3 Å.", "At each structure's end our DFT code searched for a lower electronic state, with the net spin free. The atoms were held in that search, so it can miss a state that is lower only once they have moved. For the states that count it found none more than 0.03 eV lower.", "With r²SCAN, VASP also relaxed the states that are stable or nearly so in a larger supercell, of 200 atoms whose images lie 14.2 Å apart, and corrected them likewise. That changed their energies by +0.12 eV at +2, +0.11 eV at +1, +0.13 eV at 0, +0.14 eV at −1 and −0.04 eV at −2. DD-RSH-CAM wasn't run in that cell, and its energies at those charges are given the same changes. A still larger cell might move a level by up to as much again, either way. Any other charge takes the change of the nearest one that was repeated.", "As the Fermi level rises through the gap, the defect's charge goes from +2 to 0, then −1, then −2. (+2/0) lies 1.79 eV above the valence-band top and 4.62 eV below the conduction-band bottom. It takes more than one electron at once (negative U), and there the charge +1 lies 0.26 eV higher. (0/−1) lies 4.92 eV above the valence-band top and 1.50 eV below the conduction-band bottom. (−1/−2) lies 5.30 eV above the valence-band top and 1.12 eV below the conduction-band bottom.", "Counting from the valence-band top, the study from r²SCAN's energies, in HSE06's gap of 5.3 eV, has (+2/0) at 0.83 eV; (0/−1) at 3.97 eV; (−1/−2) at 4.55 eV. That puts (+2/0) 4.48 eV, (0/−1) 1.35 eV and (−1/−2) 0.77 eV below HSE06's conduction-band bottom.", "At a charge of +2, it has 5 O at 1.76 to 1.79 Å, where La had 12 O at 2.51 to 2.86 Å (of which 7 O are now 3.29 to 3.96 Å away), and lies 1.2 Å off the site. At a charge of 0, it has 6 O at 1.83 to 2.88 Å, where La had 12 O at 2.51 to 2.86 Å (of which 6 O are now 2.98 to 3.54 Å away), and lies 0.8 Å off the site. At a charge of −1, with one unpaired electron and 64% of the atoms' spin on one As, it has 6 O at 1.87 to 2.90 Å, where La had 12 O at 2.51 to 2.86 Å (of which 6 O are now 2.90 to 3.13 Å away), and lies 0.4 Å off the site. At a charge of −2, it has 6 O at 1.94 to 2.85 Å, where La had 12 O at 2.51 to 2.86 Å (of which 6 O are now 2.91 to 3.49 Å away), and lies 0.7 Å off the site.", "The defect's own relaxation in DD-RSH-CAM gained 0.15 eV at +2, 0.11 eV at +1, 0.07 eV at 0, 0.04 eV at −1 and 0.04 eV at −2.", "The following capture's numbers are only for information, and aren't settled, since one of its two states isn't counted as stable. At a charge of +2 the defect can capture an electron from the conduction-band bottom, which frees 4.37 eV. The atoms then move, by 2.7 amu^½ Å in mass-weighted distance, and give 1.94 eV to phonons, so the emission peaks at 2.43 eV. Of that relaxation, 0.42 eV is the correction for the cell's size, mostly for the ions' polarisation beyond it. The motion and its forces are only those within the cell. By the forces that set off that motion, the phonons' mean energy is 69 meV, and so the Huang–Rhys factor is 28. That makes the band 0.86 eV wide at half its height in the cold, and 0.92 eV at 300 K. The two states' parabolas cross 0.76 eV up, which is the classical barrier to capture without light. Any error in DD-RSH-CAM's gap passes into these energies. This capture is at the level (+2/+1), 2.05 eV above the valence-band top and 4.37 eV below the conduction-band bottom. That isn't among the levels above, since the state at a charge of +1 misses being stable by 0.26 eV where it comes nearest. In that state, with one unpaired electron and 36% of the atoms' spin on one As, it has 5 O at 1.83 to 1.92 Å, where La had 12 O at 2.51 to 2.86 Å (of which 7 O are now 3.15 to 3.76 Å away), and lies 1.0 Å off the site.", "In our tests on oxides of Zn, Cd or main-group metals, DD-RSH-CAM's gap was usually wider than the measured one, in nine of them by 0.7 eV on average. So this gap may be too wide, and levels may lie nearer one edge or both than is given."]}, "run_times": ["HSE06 single point, with a search for lower states, in our DFT code, 2 runs (80 atoms): 105 to 240 s each on 8 vCPUs (AMD EPYC).", "HSE06 relaxation, with a search for lower states, in our DFT code, 6 runs (80 atoms): 300 to 1,751 s each on 8 vCPUs (AMD EPYC, Intel Xeon).", "HSE06 band edges of the host in our DFT code (10 atoms): 9 s on 16 vCPUs (AMD EPYC).", "HSE06 relaxation of the host's own cell in our DFT code (10 atoms): 35 s on 8 vCPUs (Intel Xeon).", "HSE06 band edges of the host in our DFT code (10 atoms): 36 s on 8 vCPUs (Intel Xeon).", "DD-RSH-CAM single point, with a search for lower states, in our DFT code, 2 runs (80 atoms): 349 to 740 s each on 8 vCPUs (AMD EPYC, Intel Xeon).", "DD-RSH-CAM relaxation, with a search for lower states, in our DFT code, 6 runs (80 atoms): 354 to 2,510 s each on 8 vCPUs (AMD EPYC, Intel Xeon).", "DD-RSH-CAM band edges of the host in our DFT code (10 atoms): 19 s on 16 vCPUs (AMD EPYC).", "DD-RSH-CAM relaxation of the host's own cell in our DFT code (10 atoms): 54 s on 8 vCPUs (Intel Xeon).", "DD-RSH-CAM band edges of the host in our DFT code (10 atoms): 38 s on 8 vCPUs (AMD EPYC).", "HSE06 single point of a reference in our DFT code, 2 runs (2 to 4 atoms): 57 to 67 s each on 8 vCPUs (AMD EPYC).", "r²SCAN single point, with a search for lower states, in our DFT code, 5 runs (80 atoms): 42 to 194 s each on 8 vCPUs (AMD EPYC, Intel Xeon).", "r²SCAN single point of a reference in our DFT code, 2 runs (2 to 4 atoms): 5 to 6 s each on 8 vCPUs (AMD EPYC).", "G₀W₀ of the host in our DFT code (10 atoms): 23 s on 16 vCPUs (Intel Xeon).", "G₀W₀ of a doped supercell in our DFT code, 3 runs (80 atoms): 124 to 547 s each on 16 vCPUs (AMD EPYC, Intel Xeon)."]}